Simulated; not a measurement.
{"formula": "MgAg2", "space_group": "I4/mmm", "property": "electron–phonon coupling and superconductivity", "method": {"name": "An attempt at harmonic phonons and their coupling to the electrons by linear response in r²SCAN, without spin–orbit coupling", "program": "dft", "known_error": "In our tests, several metals that have been made had an imaginary phonon in PBEsol, and of the 48 that didn't, three had one in r²SCAN."}, "structure": {"cell": {"a": 3.368, "c": 9.347}, "sites": [["Mg", "2a", 0, 0, 0], ["Ag", "4e", 0, 0, 0.3349]], "relaxed_in": "r²SCAN", "starting_structure": "a calculated one from the Alexandria database"}, "values": {"electron_phonon_coupling_lambda": null, "superconducting_temperature_K": null}, "ground_state": {"method": "r²SCAN", "program": "dft", "energy_above_hull_meV_per_atom": 15, "magnetic_order": "none"}, "notes_on_the_results": {"notes": ["No value is given. In r²SCAN it has an imaginary harmonic phonon, of 2.1i meV at q = (0.5, 0.5, 0) in the reciprocal axes of the cell that is given, but the energy's curvature along that mode is only −0.09 eV/Å². That is small enough to be an error of the meshes or the functional. In that phonon, Ag has 76% of the atoms' mean square displacement and Mg 24%. That displacement is 100% in the plane of a and b. Of the mean square motion between Ag and its nearest neighbours (Mg and Ag), nearly all is across the bonds. There were 2 runs, in which the phonons' mesh, the k-points and the Fermi surface's mesh stood for supercells of the following widths. At 13, 40 and 107 Å, a calculated phonon was imaginary, at 2.0i meV. At 13, 53 and 107 Å, a calculated phonon was imaginary, at 2.1i meV."]}, "run_times": {"this_property": ["r²SCAN single point (3 atoms, 200 k-points): 5 s on 4 vCPUs (Intel Xeon).", "r²SCAN relaxation (3 atoms, 800 k-points, 4 steps): 9 s on 4 vCPUs (Intel Xeon).", "r²SCAN relaxation (3 atoms, 4,000 k-points, 4 steps): 4 s on 16 vCPUs (AMD EPYC).", "r²SCAN DFPT electron–phonon coupling with its ground state, Boltzmann resistivity and Eliashberg equations, completed despite an imaginary phonon (3 atoms, 864 k-points, 32-point q-mesh, 16,384-point fine k- and q-mesh): 10 min on 16 vCPUs (AMD EPYC).", "r²SCAN DFPT electron–phonon coupling with its ground state, Boltzmann resistivity and Eliashberg equations, completed despite an imaginary phonon (3 atoms, 2,048 k-points, 32-point q-mesh, 16,384-point fine k- and q-mesh): 9.8 min on 60 vCPUs (Intel Xeon).", "Together these used 12 vCPU-hours."]}}